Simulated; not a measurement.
{"formula": "RbHBrF", "space_group": "Cm", "property": "band gap", "method": {"name": "HSE06, without phonons or spin–orbit coupling, but for the values that name the coupling", "program": "dft"}, "notes": ["The change that spin–orbit coupling makes to the gap is from HSE06 made self-consistent with it."], "values": {"band_gap_eV": 5.89, "gap_type": "direct", "valence_top_at": "Γ", "conduction_bottom_at": "Γ", "least_direct_gap_eV": 5.89, "band_gap_with_spin_orbit_eV": 5.77, "least_direct_gap_with_spin_orbit_eV": 5.77}, "structure": {"cell": {"a": 7.741, "b": 5.161, "c": 4.591, "beta": 90.57}, "sites": [["Rb", "2a", 0, 0, 0], ["H", "2a", 0.4349, 0, 0.2901], ["Br", "2a", 0.6491, 0, 0.5384], ["F", "2a", 0.3497, 0, 0.1315]], "relaxed_in": "r²SCAN+rVV10", "starting_structure": "a calculated one from the Alexandria database"}, "ground_state": {"method": "r²SCAN+rVV10", "program": "dft", "energy_above_hull_meV_per_atom": 1, "band_gap_eV": 5.2, "magnetic_order": "none"}, "notes_on_the_results": {"on_the_method": {"known_error": "In our tests on ten ionic halides to which it gave 4 to 6 eV, HSE06 was 1.1 to 2.6 eV narrower than the measured band gap."}}, "run_times": {"this_property": ["HSE06 single point (4 atoms, 4×4×4 k-mesh): 4 s on 16 vCPUs (Intel Xeon).", "r²SCAN+SOC single point with band energies (4 atoms, 72 k-points, with a search for the band edges over many further k-points): 4 s on 16 vCPUs (Intel Xeon).", "HSE06+SOC single point (4 atoms, 4×4×4 k-mesh): 11 s on 16 vCPUs (AMD EPYC).", "r²SCAN single point, 2 runs (4 atoms): 5 s (90 k-points) and 10 s (392 k-points) on 4 vCPUs (Intel Xeon).", "r²SCAN single point with band energies, 2 runs (4 atoms, 90 k-points): 3 s (bands at 5 k-points) and 11 s (bands at 164 k-points) on 4 vCPUs.", "Together these used 7.0 vCPU-minutes."]}}